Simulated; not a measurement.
{"material": "CaHf₀.₂₅Sn₀.₇₅O₃/SrSn₀.₅Ti₀.₅O₃ on CaHf₀.₂₅Sn₀.₇₅O₃(001)", "family": "junctions of perovskite oxides", "design": {"substrate": "CaHf0.25Sn0.75O3", "face": "001", "first": "CaHf0.25Sn0.75O3", "second": "SrSn0.5Ti0.5O3"}, "junction": "CaHf₀.₂₅Sn₀.₇₅O₃/SrSn₀.₅Ti₀.₅O₃ on CaHf₀.₂₅Sn₀.₇₅O₃(001)", "structure": "perovskite", "substrate": "CaHf₀.₂₅Sn₀.₇₅O₃", "face": "(001)", "method": {"program": "dft", "version": "0.2.0 for most permittivities and relaxations of superlattices", "settings": "PAW at 520 eV. Each layer is relaxed in r²SCAN as a strained bulk crystal. Its band edges are those of a dielectric-dependent hybrid, which is PBE0 with its share of exact exchange set once to the inverse of the layer's electronic permittivity in r²SCAN. r²SCAN adds the shifts from a finer k-mesh and from spin–orbit coupling. The potentials at the atoms of an r²SCAN superlattice line up the two layers, whose middles are held while the interfaces relax, and the barriers are the mean of its two interfaces'."}, "check_against_measurements": {"summary": "The barrier for holes was compared with five measured junctions (Schafranek et al., 2011; Treske et al., 2015; Baniecki et al., 2017; Kim et al., 2019; Hoffmann et al., 2026), which are too few for a verdict. Two of the five are photoemission values that their authors think 0.3 and 0.4 eV too small, and two more junctions were left out since laboratories disagree. Its mean error was 0.58 eV in a value, more than the measured values' mean size of 0.34 eV, and 0.43 eV in a change between two junctions, which beats predicting no change (0.73 eV) only through one of the five. Two barriers calculated as 1.1 eV were measured as 0.16 and 0.30 eV, and one calculated as −0.54 eV as 0.15 eV. HSE06, which hadn't been chosen beforehand, did better on the same five, with 0.37 eV in a value and 0.16 eV in a change. The barrier for electrons did worse than predicting no change, with a mean error of 1.2 eV on six junctions, whose values were derived from valence offsets and gaps, or from tunnelling fits that their authors call underestimates (Kim et al., 2017 and 2019; Cho et al., 2021). Alloys and the gaps are unchecked.", "properties": {"barrier for holes": {"bar": "missed, with too few cases, an error in a change of 0.43 eV, against a bar of 0.35 and 0.73 for predicting no change, and an error in a value of 0.58 eV, against a bar of 0.17", "least_change_taken_as_resolved": "0.75 eV"}}, "failed": {"barrier for electrons": "an error in a change of 0.83 eV, against a bar of 0.13 and 0.27 for predicting no change"}}, "warnings": "An alloy is one small ordered cell, the interfaces are undoped, and the atoms don't vibrate. Whether a layer could be grown, or would relax its strain, separate or take another structure, is untested. Each bulk layer keeps a centre of inversion, so a ferroelectric is calculated unpolarised. The superlattice's free planes can polarise. In five junctions with a titanate, barring their moves in the plane changed the r²SCAN line-up by up to 0.05 eV. Relaxed in the DFT code's r²SCAN, eleven alloys' lattice constants lay from 0.1% below to 0.8% above the interpolated ones, so an alloy's strains can be out by that much. Two B cations in equal amounts are in rock-salt order, whose gap may be far from a random alloy's. The layers share an AO plane at one interface and a BO₂ plane at the other, and the barriers are the mean of the two. Those planes leave no charge even where the cations' valences differ, so any electron gas is left out.", "definitions": "The barrier for electrons is the second layer's conduction edge less the first's, and that for holes is the first's valence edge less the second's. Of the four methods, the last is the result, and the only one that the check against measurements speaks of. The substrate only sets the lattice in the plane. Strain is positive under tension, against a lattice that in an alloy is interpolated linearly between calculated ones.", "barriers_from_the_first_layer_into_the_second_eV": {"r²SCAN": {"electrons": -0.12, "holes": -0.208}, "HSE06": {"electrons": 0.049, "holes": -0.211}, "dielectric-dependent hybrid": {"electrons": -0.053, "holes": -0.418}, "that hybrid with spin–orbit coupling": {"electrons": -0.056, "holes": -0.413}}, "calculated_alignment": "between straddling and staggered, as one barrier is under 0.1 eV", "layers": [{"material": "CaHf₀.₂₅Sn₀.₇₅O₃", "is_an_ordered_model_of_an_alloy": true, "strains_along_the_cell_vectors_in_the_plane_percent": [0.0, 0.0], "principal_strains_in_the_plane_percent": [0.0, 0.0], "strain_along_the_growth_percent": -0.05, "mean_bonds_A": {"Hf–O": 2.073, "Sn–O": 2.064}, "mean_B_O_B_angles_degrees": {"in the plane": 147.6, "across the plane": 146.1}, "electronic_permittivity_r2scan": 3.93, "share_of_exact_exchange": 0.254, "orbitals_of_the_edges_r2scan": {"valence": {"O 2p": 0.984}, "conduction": {"O 2s": 0.245, "O 2p": 0.201, "Hf 6s": 0.029, "Sn 5s": 0.363, "Ca 3s": 0.007, "Ca 4s": 0.149}}, "gap_eV": {"r²SCAN": 3.952, "HSE06": 4.915, "dielectric-dependent hybrid": 5.686, "that hybrid with spin–orbit coupling": 5.684}, "structure_before_relaxing_A": {"symbols": ["O", "O", "O", "O", "O", "O", "O", "O", "O", "O", "O", "O", "Hf", "Sn", "Sn", "Sn", "Ca", "Ca", "Ca", "Ca"], "cell": [[5.605, 0.0, 0.0], [0.0, 5.605, 0.0], [0.0, 0.0, 7.926]], "positions": [[1.261125, 1.541375, -0.198167], [4.063625, 1.261125, 0.198167], [1.541375, 4.343875, -0.198167], [4.343875, 4.063625, 0.198167], [0.280226, 0.0, 1.9815], [2.522274, 2.8025, 1.9815], [1.261125, 1.541375, 4.161167], [4.063625, 1.261125, 3.764833], [1.541375, 4.343875, 4.161167], [4.343875, 4.063625, 3.764833], [-0.280226, 0.0, 5.9445], [3.082726, 2.8025, 5.9445], [0.0, 0.0, 0.0], [2.8025, 2.8025, 0.0], [0.0, 0.0, 3.963], [2.8025, 2.8025, 3.963], [2.8025, 0.0, 1.9815], [0.0, 2.8025, 1.9815], [2.8025, 0.0, 5.9445], [0.0, 2.8025, 5.9445]]}, "structure_after_relaxing_A": {"symbols": ["O", "O", "O", "O", "O", "O", "O", "O", "O", "O", "O", "O", "Hf", "Sn", "Sn", "Sn", "Ca", "Ca", "Ca", "Ca"], "cell": [[5.605, 0.0, 0.0], [0.0, 5.605, 0.0], [-0.011759, 0.031389, 7.921754]], "positions": [[1.11576, 1.714325, 7.507977], [3.91109, 1.126445, 0.402233], [1.682151, 4.509944, 7.51952], [4.477481, 3.922065, 0.413777], [0.550928, 0.20505, 1.993491], [2.215715, 3.019467, 1.986062], [1.119863, 1.686223, 4.395036], [3.920578, 1.149892, 3.521367], [1.672663, 4.486497, 4.400387], [4.473379, 3.950166, 3.526718], [5.042313, -0.17366, 5.928263], [3.377526, 2.616922, 5.935692], [0.0, 0.0, 0.0], [2.8025, 2.8025, 0.0], [-0.005879, 0.015695, 3.960877], [2.796621, 2.818195, 3.960877], [2.852844, -0.259702, 1.982576], [-0.071904, 2.550122, 1.995624], [2.740398, 0.291092, 5.939178], [0.060145, 3.086267, 5.92613]]}}, {"material": "SrSn₀.₅Ti₀.₅O₃", "is_an_ordered_model_of_an_alloy": true, "strains_along_the_cell_vectors_in_the_plane_percent": [-0.32, -0.32], "principal_strains_in_the_plane_percent": [-0.32, -0.32], "strain_along_the_growth_percent": 0.66, "mean_bonds_A": {"Sn–O": 2.048, "Ti–O": 1.959}, "mean_B_O_B_angles_degrees": {"in the plane": 163.4, "across the plane": 172.1}, "electronic_permittivity_r2scan": 4.54, "share_of_exact_exchange": 0.22, "orbitals_of_the_edges_r2scan": {"valence": {"O 2p": 0.997}, "conduction": {"O 2s": 0.095, "O 2p": 0.077, "Sn 5s": 0.178, "Ti 3d": 0.644}}, "gap_eV": {"r²SCAN": 3.624, "HSE06": 4.753, "dielectric-dependent hybrid": 5.215, "that hybrid with spin–orbit coupling": 5.215}, "structure_before_relaxing_A": {"symbols": ["O", "O", "O", "O", "O", "O", "O", "O", "O", "O", "O", "O", "Sn", "Ti", "Ti", "Sn", "Sr", "Sr", "Sr", "Sr"], "cell": [[5.605, 0.0, 0.0], [0.0, 5.605, 0.0], [0.0, 0.0, 7.968314]], "positions": [[1.261125, 1.541375, -0.199186], [4.063625, 1.261125, 0.199186], [1.541375, 4.343875, -0.199186], [4.343875, 4.063625, 0.199186], [0.280281, 0.0, 1.992079], [2.522219, 2.8025, 1.992079], [1.541375, 1.261125, 4.183343], [4.343875, 1.541375, 3.784971], [1.261125, 4.063625, 4.183343], [4.063625, 4.343875, 3.784971], [-0.280281, 0.0, 5.976236], [3.082781, 2.8025, 5.976236], [0.0, 0.0, 0.0], [2.8025, 2.8025, 0.0], [0.0, 0.0, 3.984157], [2.8025, 2.8025, 3.984157], [2.8025, 0.0, 1.992079], [0.0, 2.8025, 1.992079], [2.8025, 0.0, 5.976236], [0.0, 2.8025, 5.976236]]}, "structure_after_relaxing_A": {"symbols": ["O", "O", "O", "O", "O", "O", "O", "O", "O", "O", "O", "O", "Sn", "Ti", "Ti", "Sn", "Sr", "Sr", "Sr", "Sr"], "cell": [[5.605, 0.0, 0.0], [0.0, 5.605, 0.0], [0.004517, -0.036952, 8.005688]], "positions": [[1.244089, 1.590121, 7.920117], [3.978103, 1.239387, 0.095885], [1.631414, 4.328662, 7.909802], [4.365427, 3.977928, 0.085571], [0.138192, -0.02187, 2.045881], [2.666566, 2.805894, 1.956963], [1.565186, 1.156952, 4.088415], [4.431656, 1.544637, 3.906958], [1.177861, 4.023411, 4.098729], [4.044331, 4.411096, 3.917273], [5.471325, -0.015081, 5.959807], [2.94295, 2.762154, 6.048725], [-0.0, -0.0, 0.0], [2.8025, 2.8025, -0.0], [0.002258, -0.018476, 4.002844], [2.804758, 2.784024, 4.002844], [2.792405, -0.012137, 2.001985], [0.012354, 2.796161, 2.000859], [2.817112, -0.024815, 6.003703], [-0.007837, 2.771887, 6.004829]]}}], "superlattice": {"thicknesses_A": {"CaHf₀.₂₅Sn₀.₇₅O₃": 21.8, "SrSn₀.₅Ti₀.₅O₃": 26.0}, "atoms_held": [1, 3, 6, 8, 11, 14, 17, 20, 23, 26, 29, 31, 34, 36, 39, 42, 45, 48, 51, 53, 56, 59, 63, 66, 70, 73, 76, 79, 82, 85, 89, 92, 95, 98, 102, 105, 108, 111, 115, 118], "structure_before_relaxing_A": {"symbols": ["O", "O", "O", "O", "O", "O", "O", "O", "O", "O", "O", "O", "O", "O", "O", "O", "O", "O", "O", "O", "O", "O", "O", "O", "O", "O", "O", "O", "O", "O", "O", "O", "O", "Hf", "Hf", "Hf", "Sn", "Sn", "Sn", "Sn", "Sn", "Sn", "Sn", "Sn", "Ca", "Ca", "Ca", "Ca", "Ca", "Ca", "Ca", "Ca", "Ca", "Ca", "Ca", "O", "O", "O", "O", "O", "O", "O", "O", "O", "O", "O", "O", "O", "O", "O", "O", "O", "O", "O", "O", "O", "O", "O", "O", "O", "O", "O", "O", "O", "O", "O", "O", "O", "O", "O", "O", "O", "O", "O", "Sn", "Sn", "Sn", "Ti", "Ti", "Ti", "Ti", "Ti", "Ti", "Ti", "Sn", "Sn", "Sn", "Sr", "Sr", "Sr", "Sr", "Sr", "Sr", "Sr", "Sr", "Sr", "Sr", "Sr", "Sr", "Sr"], "cell": [[5.605, 0.0, 0.0], [0.0, 5.605, 0.0], [-0.017657, -0.033774, 47.80331]], "positions": [[1.109862, 1.649162, 47.389533], [1.11576, 1.714325, 7.507977], [1.104001, 1.745714, 15.429731], [3.899331, 1.157834, 8.323987], [3.887572, 1.189223, 16.245741], [1.676253, 4.444781, 47.401076], [1.682151, 4.509944, 7.51952], [1.670392, 4.541333, 15.441274], [4.465722, 3.953454, 8.335531], [4.453963, 3.984843, 16.257285], [0.550928, 0.20505, 1.993491], [0.539169, 0.236439, 9.915245], [0.52741, 0.267828, 17.836999], [2.215715, 3.019467, 1.986062], [2.203956, 3.050856, 9.907816], [2.192197, 3.082245, 17.82957], [1.119863, 1.686223, 4.395036], [1.108104, 1.717612, 12.31679], [1.096345, 1.749001, 20.238544], [3.920578, 1.149892, 3.521367], [3.908819, 1.181281, 11.443121], [3.89706, 1.21267, 19.364875], [1.672663, 4.486497, 4.400387], [1.660904, 4.517886, 12.322141], [1.649145, 4.549275, 20.243895], [4.473379, 3.950166, 3.526718], [4.46162, 3.981555, 11.448472], [4.449861, 4.012944, 19.370226], [5.042313, 5.43134, 5.928263], [5.030554, 5.462729, 13.850017], [3.377526, 2.616922, 5.935692], [3.365767, 2.648311, 13.857446], [3.354008, 2.6797, 21.7792], [-0.0, -0.0, 0.0], [5.593241, 0.031389, 7.921754], [5.581482, 0.062778, 15.843508], [2.790741, 2.833889, 7.921754], [2.778982, 2.865278, 15.843508], [5.599121, 0.015695, 3.960877], [5.587362, 0.047084, 11.882631], [5.575603, 0.078473, 19.804385], [2.796621, 2.818195, 3.960877], [2.784862, 2.849584, 11.882631], [2.773103, 2.880973, 19.804385], [2.852844, 5.345298, 1.982576], [2.841085, 5.376687, 9.90433], [2.829326, 5.408076, 17.826084], [5.533096, 2.550122, 1.995624], [5.521337, 2.581511, 9.917378], [5.509578, 2.6129, 17.839132], [2.740398, 0.291092, 5.939178], [2.728639, 0.322481, 13.860932], [0.060145, 3.086267, 5.92613], [0.048386, 3.117656, 13.847884], [0.036627, 3.149045, 21.769638], [1.208364, 1.704155, 23.700675], [1.212881, 1.667203, 31.706363], [1.217398, 1.630251, 39.712051], [3.946895, 1.316469, 23.882131], [3.951412, 1.279517, 31.887819], [3.955929, 1.242565, 39.893507], [3.978103, 1.239387, 0.095885], [1.595689, 4.442696, 23.69036], [1.600206, 4.405744, 31.696048], [1.604723, 4.368792, 39.701736], [4.334219, 4.05501, 23.871817], [4.338736, 4.018058, 31.877505], [4.343253, 3.981106, 39.883193], [4.365427, 3.977928, 0.085571], [0.106984, 0.055212, 25.832127], [0.111501, 0.01826, 33.837815], [0.116018, -0.018692, 41.843503], [2.635358, 2.882976, 25.743209], [2.639875, 2.846024, 33.748897], [2.644392, 2.809072, 41.754585], [1.533978, 1.234034, 27.874661], [1.538495, 1.197082, 35.880349], [1.543012, 1.16013, 43.886037], [4.400448, 1.621719, 27.693204], [4.404965, 1.584767, 35.698892], [4.409482, 1.547815, 43.70458], [1.146653, 4.100493, 27.884975], [1.15117, 4.063541, 35.890663], [1.155687, 4.026589, 43.896351], [4.013123, 4.488178, 27.703519], [4.01764, 4.451226, 35.709207], [4.022157, 4.414274, 43.714895], [5.4356, 0.098953, 21.740365], [5.440117, 0.062001, 29.746053], [5.444634, 0.025049, 37.751741], [5.449151, -0.011903, 45.757429], [2.911742, 2.839236, 29.834971], [2.916259, 2.802284, 37.840659], [2.920776, 2.765332, 45.846347], [5.573792, 0.077082, 23.786246], [5.578309, 0.04013, 31.791934], [5.582826, 0.003178, 39.797622], [2.771292, 2.879582, 23.786246], [2.775809, 2.84263, 31.791934], [2.780326, 2.805678, 39.797622], [2.8025, 2.8025, 0.0], [5.57605, 0.058606, 27.78909], [5.580567, 0.021654, 35.794778], [5.585084, -0.015298, 43.800466], [2.77355, 2.861106, 27.78909], [2.778067, 2.824154, 35.794778], [2.782584, 2.787202, 43.800466], [2.761197, 0.064945, 25.788231], [2.765714, 0.027993, 33.793919], [2.770231, -0.008959, 41.799607], [5.586146, 2.873243, 25.787105], [5.590663, 2.836291, 33.792793], [-0.00982, 2.799339, 41.798481], [2.781387, 0.089219, 21.784261], [2.785904, 0.052267, 29.789949], [2.790421, 0.015315, 37.795637], [2.794938, -0.021637, 45.801325], [5.565955, 2.848969, 29.791075], [5.570472, 2.812017, 37.796763], [5.574989, 2.775065, 45.802451]]}, "structure_after_relaxing_A": {"symbols": ["O", "O", "O", "O", "O", "O", "O", "O", "O", "O", "O", "O", "O", "O", "O", "O", "O", "O", "O", "O", "O", "O", "O", "O", "O", "O", "O", "O", "O", "O", "O", "O", "O", "Hf", "Hf", "Hf", "Sn", "Sn", "Sn", "Sn", "Sn", "Sn", "Sn", "Sn", "Ca", "Ca", "Ca", "Ca", "Ca", "Ca", "Ca", "Ca", "Ca", "Ca", "Ca", "O", "O", "O", "O", "O", "O", "O", "O", "O", "O", "O", "O", "O", "O", "O", "O", "O", "O", "O", "O", "O", "O", "O", "O", "O", "O", "O", "O", "O", "O", "O", "O", "O", "O", "O", "O", "O", "O", "O", "Sn", "Sn", "Sn", "Ti", "Ti", "Ti", "Ti", "Ti", "Ti", "Ti", "Sn", "Sn", "Sn", "Sr", "Sr", "Sr", "Sr", "Sr", "Sr", "Sr", "Sr", "Sr", "Sr", "Sr", "Sr", "Sr"], "cell": [[5.605, 0.0, 0.0], [0.0, 5.605, 0.0], [-0.017657, -0.033774, 47.80331]], "positions": [[1.196026, 1.63858, 47.580547], [1.11576, 1.714325, 7.507977], [1.105518, 1.74334, 15.417884], [3.899331, 1.157834, 8.323987], [3.881602, 1.184942, 16.252337], [1.644526, 4.368395, 47.579691], [1.682151, 4.509944, 7.51952], [1.669666, 4.541957, 15.451875], [4.465722, 3.953454, 8.335531], [4.456032, 3.984607, 16.267063], [0.516878, 0.190054, 2.003022], [0.539169, 0.236439, 9.915245], [0.513139, 0.292405, 17.836885], [2.296583, 2.966256, 1.944798], [2.203956, 3.050856, 9.907816], [2.201217, 3.056222, 17.826212], [1.123073, 1.677822, 4.387205], [1.108104, 1.717612, 12.31679], [1.054879, 1.784653, 20.251117], [3.904926, 1.129606, 3.502907], [3.908819, 1.181281, 11.443121], [3.884099, 1.211937, 19.435942], [1.667013, 4.473136, 4.378466], [1.660904, 4.517886, 12.322141], [1.632228, 4.544339, 20.140185], [4.479222, 3.936668, 3.496415], [4.46162, 3.981555, 11.448472], [4.418552, 4.034507, 19.403723], [5.038183, 5.424462, 5.925193], [5.030554, 5.462729, 13.850017], [3.379567, 2.614357, 5.929203], [3.365767, 2.648311, 13.857446], [3.220327, 2.844504, 21.849718], [0.007338, -0.03559, 0.025518], [5.593241, 0.031389, 7.921754], [5.577934, 0.069845, 15.843029], [2.790741, 2.833889, 7.921754], [2.779919, 2.863035, 15.843887], [5.586326, 0.014508, 3.960626], [5.587362, 0.047084, 11.882631], [5.584853, 0.081177, 19.799984], [2.804718, 2.810822, 3.948856], [2.784862, 2.849584, 11.882631], [2.748216, 2.876185, 19.813812], [2.839211, 5.347097, 1.913215], [2.841085, 5.376687, 9.90433], [2.820866, 5.401372, 17.843876], [5.534645, 2.57037, 1.916976], [5.521337, 2.581511, 9.917378], [5.508934, 2.63575, 17.867174], [2.732151, 0.286483, 5.923079], [2.728639, 0.322481, 13.860932], [0.066464, 3.081487, 5.916202], [0.048386, 3.117656, 13.847884], [0.009952, 3.104851, 21.894456], [1.198652, 1.721511, 23.520664], [1.212881, 1.667203, 31.706363], [1.221884, 1.633162, 39.702464], [3.958082, 1.357666, 24.02339], [3.951412, 1.279517, 31.887819], [3.964854, 1.258333, 39.915877], [3.944521, 1.233606, 0.302371], [1.54131, 4.408689, 23.598443], [1.600206, 4.405744, 31.696048], [1.6025, 4.371669, 39.68924], [4.284567, 4.114236, 24.036256], [4.338736, 4.018058, 31.877505], [4.335402, 3.995353, 39.902276], [4.376186, 3.965424, 0.30472], [0.213078, 0.09722, 25.832461], [0.111501, 0.01826, 33.837815], [0.166574, -0.012279, 41.846074], [2.523656, 2.871298, 25.743371], [2.639875, 2.846024, 33.748897], [2.599601, 2.81949, 41.766952], [1.509261, 1.26009, 27.93979], [1.538495, 1.197082, 35.880349], [1.478592, 1.237326, 43.950728], [4.367389, 1.586575, 27.661133], [4.404965, 1.584767, 35.698892], [4.359191, 1.513539, 43.647934], [1.175007, 4.12997, 27.921359], [1.15117, 4.063541, 35.890663], [1.213956, 4.103762, 43.964661], [4.05445, 4.450417, 27.652982], [4.01764, 4.451226, 35.709207], [4.070394, 4.380624, 43.661709], [5.186622, -0.112893, 21.802198], [5.408862, 0.05804, 29.746439], [5.444634, 0.025049, 37.751741], [5.339322, -0.008722, 45.766956], [2.935993, 2.850693, 29.83296], [2.916259, 2.802284, 37.840659], [3.050941, 2.756516, 45.868258], [5.563957, 0.119314, 23.797356], [5.578309, 0.04013, 31.791934], [5.584653, 0.009179, 39.802335], [2.815046, 2.922033, 23.780053], [2.775809, 2.84263, 31.791934], [2.771224, 2.812937, 39.805803], [2.735161, 2.768082, 0.048288], [5.592542, 0.059978, 27.792985], [5.580567, 0.021654, 35.794778], [5.570903, 0.002712, 43.805978], [2.771302, 2.859225, 27.783383], [2.778067, 2.824154, 35.794778], [2.785565, 2.804789, 43.822821], [2.771802, 0.060264, 25.822257], [2.765714, 0.027993, 33.793919], [2.770265, 0.003682, 41.804611], [5.5856, 2.870038, 25.799428], [5.590663, 2.836291, 33.792793], [-0.013906, 2.810785, 41.802345], [2.731874, 0.256297, 21.873563], [2.793064, 0.045073, 29.794448], [2.790421, 0.015315, 37.795637], [2.784335, 0.012449, 45.774886], [5.565601, 2.846046, 29.790091], [5.570472, 2.812017, 37.796763], [5.573833, 2.801954, 45.771857]]}}, "run_times": ["r²SCAN relaxation of a strained layer in the DFT code, 4 runs (20 atoms): 35 to 107 s each on 16 vCPUs (AMD EPYC, Intel Xeon).", "r²SCAN bands and permittivity of a strained layer in the DFT code, 2 runs (20 atoms): 115 to 163 s each on 16 vCPUs (AMD EPYC, Intel Xeon).", "r²SCAN, HSE06, dielectric-dependent hybrid and spin–orbit levels of a strained layer in the DFT code, 2 runs (20 atoms): 232 to 413 s each on 16 vCPUs (AMD EPYC, Intel Xeon).", "r²SCAN relaxation of the superlattice (120 atoms): 224 s on 16 vCPUs (Intel Xeon)."]}